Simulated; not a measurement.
{"property": "capture of carriers at a defect's level", "host": "α-quartz SiO₂", "formula": "SiO2", "space_group": "P3_221", "defect": "Ga on a site of Si next to Zr on a site of Si", "symbol": "Ga_Si–Zr_Si", "level": "(+1/0)", "method": "Every value is calculated by DFT, and not measured, in our plane-wave PAW DFT code. Each is under its method's name: the screened hybrid HSE06; DD-r²SCAN, which is r²SCAN with a share of 1/ε∞ = 0.417 of unscreened exact exchange; the middle-range hybrid HISS; or plain r²SCAN, whose gap is too narrow. The cell has 144 sites, on r²SCAN's lattice, with one mean-value k-point and smooth cutoffs centred on 510 eV (HSE06 and HISS) and 540 eV (DD-r²SCAN and r²SCAN). Each charge's start came from a search of many sites, shapes and spins in r²SCAN and HSE06, on an earlier build. HSE06 relaxed those starts. To find two states that a downhill path joins, one charge's structure is then given the other charge and relaxed. Each method relaxed both states at those spins, and followed each along the line through the minima, with closed shells kept unpolarised. Lower electronic states were searched for at both minima's structures, and not at the other points. The points take a looser SCF tolerance than the default, which moved a test's energy by under 0.2 meV. Where the carrier leaves its orbital on the defect, the difference of the two curves is extended as a straight line. Levels have Kumagai and Oba's correction (Phys. Rev. B 89, 195205), and count from that method's own band edges. The ions beyond the cell are added, as a second vibration that a point charge displaces, to the relaxation energies, Huang–Rhys factors, light, barriers and cross-sections. Cross-sections follow Alkauskas, Yan and Van de Walle (Phys. Rev. B 90, 075202), on each method's anharmonic curves. All take HSE06's electron–phonon coupling with the bands within 26 meV of the edge, uncorrected for the cell's charge, and a point charge's Sommerfeld factor at HSE06's harmonic mean mass. That analysis is by our own code. There is no spin–orbit coupling, dispersion term, vibrational entropy or narrowing of the gap by vibrations.", "lab_check": {"result": "This kind missed most of the marks that were set before it was compared with measurements. Only its levels passed. The figures are HSE06's, mostly for Si, Ge and GaN, and no gate oxide or silicon nitride was checked.", "levels": "Passed in HSE06 and DD-r²SCAN, and missed in the other two. 55 of 57 were found, and missed by 0.13 eV on average (10% of the gap), and by up to 0.67. DD-r²SCAN's missed by 0.13, HISS's by 0.18 and r²SCAN's by 0.28. Differences within a host missed by 0.14 eV, which is 90% of their mean size, though those over 0.2 eV had the right sign in 93% of pairs. The only three in oxides (Ga₂O₃ and ZnO) were all about 0.4 eV too shallow (34 to 71% of their depth). HSE06's gaps of GaN and AlN are 8% too narrow, and the other hybrids' 5 to 16% too wide. Oxides' gaps may be further off.", "relaxation_energies": "Missed. 20 were too large by 0.17 eV on average (53% of the measured mean), as an offset and not a factor, and the other hybrids' were larger still. In GaN about 0.07 eV of that comes from how the measured ones are defined. Changes within a host were good to 28%, and those over 0.1 eV had the right sign in 96% of pairs. Ten phonon energies were 37% too low, largely as they leave out the ions beyond the cell.", "light": "Missed. All 16 energies were too low, by 0.45 eV on average (17%; DD-r²SCAN's missed by 12% and HISS's by 11%) and by up to 1.3 in ZnO, though changes over 0.2 eV within a host all had the right sign. Ten widths in GaN were within 11% on average, but their order was unreliable.", "cross_sections": "Missed badly. 30 of 44 got a value. The 16 that release under three times their relaxation energy were off by a median factor of 10, and by up to 10⁵. The other 14 were off by a median factor of about 6,000, and by up to 10¹⁰ or more, nearly all too low, as were all 7 at attractive centres.", "barriers": "Missed. The cross-sections' own had a value for only 11, which missed by 0.02 eV on average, or as much as their size. Of the 16 classical barriers on the curves, 8 were under 0.1 eV, and the rest were 0.12 to 2.3 eV. So a high barrier or a small cross-section here doesn't show that the real capture is slow."}, "known_error": "A random sample, of 69 levels of 25 defects, was repeated in HSE06 in a cell about twice as large, at one k-point. In gaps over 2 eV the levels moved by 0.3% of the gap on average, the relaxation energies by 1.5% of their mean and the barriers by 5% of theirs. In narrower gaps those were 1.3%, 7% and 27%, the last mostly in a few cases. Cross-sections typically moved under twofold, but at worst by over 10⁵ (in Ge). By the later, fuller set of those repeats, about one in nine distances between the minima, and one in seven Huang–Rhys factors, moved by 10% or more. Searching 26 crossings in all coordinates changed their barriers by about 20% of their mean, and lowered 5 by over 0.1 eV. In a small cell, VASP's HSE06 repeated 172 sums of the two relaxation energies to 0.3% of their mean in the wider gaps, and to 0.5% in the narrower. In one more it ended in another electronic state, and was 55% higher. A barrier that rests on an extended curve is rough. Searching 61 defects again, with three times the random moves, found a lower state at 7 of their 183 stable charges (4%).", "definitions": "Q is the mass-weighted distance along the straight line from the higher charge's minimum (x = 0) to the lower's (x = 1). A charge's relaxation energy is its energy at the other's structure above its own minimum. Its phonon energy is from the cell's curvature along Q about that minimum, and its Huang–Rhys factor counts the phonons in its relaxation. A barrier on the curves is the least classical energy at which the two states meet, with the carrier at its band's edge. Tunnelling or a crossing off the line can make a real activation energy far lower, and a repulsive centre's field adds to it. Marcus's is (released − λ)²/4λ, for the mean relaxation energy λ, where the two are within twofold. A capture is inverted if it releases more than the final charge's relaxation energy. Light's energies are vertical ones, between the level and that band's edge. They're given where they lie in the gap and both charges keep the carrier on the defect, and don't show that it glows. A width is at half height, for a Gaussian. It takes one vibration along the line for all those in the cell, and so is narrower than they would give wherever soft and stiff ones both take part. A cross-section is for direct capture by many phonons alone, into one final structure, and is the coefficient over √(3kT/m), with the density-of-states mass. It leaves out capture through excited or hydrogen-like states, other vibrations, Auger capture and light, so a real one can be far larger. The carrier is taken to be in its band, though many oxides trap holes by themselves. A host's atom between the sites, with an empty site beside it, has sometimes just swung aside by about 1 Å, with its bonds whole. A small v is a vacancy.", "notes_with_values_in_HSE06_unless_they_name_another_method": ["Some of these results are doubtful; see the notes after them."], "band_gap_eV": {"HSE06": 7.82, "DD-r²SCAN": 10.58, "HISS": 8.97, "r²SCAN": 6.61}, "level_above_valence_band_eV": {"HSE06": 0.16, "DD-r²SCAN": 1.82, "HISS": 0.7, "r²SCAN": -0.21}, "distance_between_the_minima_u½Å": {"HSE06": 2.62, "DD-r²SCAN": 3.57, "HISS": 3.49, "r²SCAN": 0.9}, "longest_move_of_an_atom_Å": {"HSE06": 0.22, "DD-r²SCAN": 0.32, "HISS": 0.31, "r²SCAN": 0.08}, "part_of_each_relaxation_energy_from_ions_beyond_the_cell_eV": 0.33, "states": [{"charge": 1, "net_spin_μB": 2, "structure_in_HSE06": "One Ga lies 0.58 Å from a 4-fold site of Si, with 4 O at 1.75 to 1.91 Å. One Zr lies on a 4-fold site of Si, with 4 O at 1.89 to 2.08 Å. Those two atoms are 3.48 Å apart.", "relaxation_is_a_rough_one_from_an_extended_curve_in": "HSE06, HISS and r²SCAN", "relaxation_energy_eV": {"HSE06": 0.98, "DD-r²SCAN": 1.46, "HISS": 1.34, "r²SCAN": 0.37}, "phonon_energy_meV": {"HSE06": 29, "DD-r²SCAN": 27, "HISS": 26, "r²SCAN": 20}, "Huang_Rhys_factor": {"HSE06": 25.0, "DD-r²SCAN": 45.0, "HISS": 41.0, "r²SCAN": 4.7}}, {"charge": 0, "net_spin_μB": 1, "structure_in_HSE06": "One Ga lies 0.55 Å from a 4-fold site of Si, with 4 O at 1.75 to 1.93 Å. One Zr lies 0.30 Å from a 4-fold site of Si, with 4 O at 1.90 to 2.05 Å. Those two atoms are 3.40 Å apart.", "relaxation_energy_eV": {"HSE06": 1.25, "DD-r²SCAN": 1.64, "HISS": 1.57, "r²SCAN": 0.42}, "phonon_energy_meV": {"HSE06": 37, "DD-r²SCAN": 32, "HISS": 32, "r²SCAN": 30}, "Huang_Rhys_factor": {"HSE06": 27.0, "DD-r²SCAN": 43.0, "HISS": 41.0, "r²SCAN": 5.5}}], "electron_capture": {"reaction": "Ga_Si–Zr_Si(+1) + e⁻ → Ga_Si–Zr_Si(0)", "centre": "attractive", "energy_released_eV": {"HSE06": 7.67, "DD-r²SCAN": 8.76, "HISS": 8.27, "r²SCAN": 6.82}, "barrier_rests_on_an_extended_curve_in": "HSE06, DD-r²SCAN, HISS and r²SCAN", "barrier_on_the_curves_eV": {"HSE06": "over 2.5", "DD-r²SCAN": "over 2.5", "HISS": "over 2.5", "r²SCAN": "over 2.5"}, "Marcus's_barrier_eV": {"HSE06": "over 2.5", "DD-r²SCAN": "over 2.5", "HISS": "over 2.5", "r²SCAN": "over 2.5"}, "emitted_light_eV": {"HSE06": 6.42, "DD-r²SCAN": 7.12, "HISS": 6.71, "r²SCAN": 6.4}, "its_width_at_0_K_eV": {"HSE06": 0.6, "DD-r²SCAN": 0.65, "HISS": 0.63, "r²SCAN": 0.5}, "absorbed_light_that_frees_the_carrier_eV": {"DD-r²SCAN": 10.22}, "doubts_on_the_cross_section": "In HSE06 the capture releases over three times its relaxation energy, where one vibration gives far too little, and other routes usually take over. An attractive centre often captures much faster through its hydrogen-like states.", "direct_multiphonon_cross_section_at_300_K_cm²": {"HSE06": "under 1e-24", "DD-r²SCAN": "under 1e-24", "HISS": "under 1e-24", "r²SCAN": "under 1e-24"}, "in_HSE06": {"coupling_eV_per_u½Å": 0.013, "coupling_taken_at": "Ga_Si–Zr_Si(+1)", "Sommerfeld_factor_at_300_K": 25.0}}, "hole_capture": {"reaction": "Ga_Si–Zr_Si(0) + h⁺ → Ga_Si–Zr_Si(+1)", "centre": "neutral", "energy_released_eV": {"HSE06": 0.16, "DD-r²SCAN": 1.82, "HISS": 0.7, "r²SCAN": -0.21}, "barrier_rests_on_an_extended_curve_in": "HSE06, DD-r²SCAN and HISS", "barrier_on_the_curves_eV": {"DD-r²SCAN": 0.03, "HISS": 0.09}, "Marcus's_barrier_eV": {"HSE06": 0.21, "DD-r²SCAN": 0.01, "HISS": 0.1, "r²SCAN": 0.23}, "emitted_light_eV": {"DD-r²SCAN": 0.36}, "absorbed_light_that_frees_the_carrier_eV": {"HSE06": 1.41, "DD-r²SCAN": 3.46, "HISS": 2.27, "r²SCAN": 0.21}, "doubts_on_the_cross_section": "A value over 1.0e-14 cm² passes what s-wave scattering allows at 300 K, so it only shows that the capture is very fast.", "direct_multiphonon_cross_section_at_300_K_cm²": {"HSE06": 2.1e-17, "DD-r²SCAN": 1.7e-14, "HISS": 1.6e-15}, "its_range_among_the_hybrids_in_decades": 2.9, "in_HSE06": {"coupling_eV_per_u½Å": 0.025, "coupling_taken_at": "Ga_Si–Zr_Si(+1)", "Sommerfeld_factor_at_300_K": 1.0, "coefficient_at_300_K_cm³_per_s": 1.2e-10, "cross_section_cm²": {"150 K": 1.5e-18, "450 K": 7.9e-17}, "its_activation_energy_near_300_K_eV": 0.09}}, "agreement_between_methods": {"the_level_lies": {"in the gap's lower half": "HSE06, DD-r²SCAN and HISS", "outside the gap": "r²SCAN"}, "the_lower_barrier_on_the_curves_is": {"the hole's": "HSE06, DD-r²SCAN, HISS and r²SCAN"}, "the_electron's_capture_is": {"inverted": "HSE06, DD-r²SCAN, HISS and r²SCAN"}, "the_hole's_capture_is": {"not inverted": "HSE06, HISS and r²SCAN", "inverted": "DD-r²SCAN"}, "range_of_λ_among_the_hybrids_as_percent_of_its_mean": 32}, "atoms_in_HSE06": {"orbital_that_takes_the_carrier": "By Löwdin's projections at x = 0.5 and one k-point, which can make like atoms differ, it has 53% on O3 (mostly p), 13% on O9 (mostly p), 8% on O10 (mostly p) and 6% on O2 (mostly p), and 8% on the half of the atoms that is furthest from the defect.", "bonds_and_near_distances_that_change_most_Å_from_+1_to_0": ["O3–Ga1 1.886 → 1.752", "O3–O7 2.70 → 2.81", "O3–Si1 1.690 → 1.595", "O8–Si1 1.584 → 1.623", "O2–Ga1 1.763 → 1.796", "O9–Si2 1.651 → 1.619", "Si1–O10 1.587 → 1.617"], "columns": "atom | place at x = 0, in Å from the defect's middle | move to x = 1, in Å | moments at x = 0 and 1, in μB | Bader charges likewise", "nearest_atoms": ["Ga1 | -0.38 1.35 1.03 | -0.04 0.03 -0.11 | 0.03 0.01 | 2.03 2.03", "Zr1 | 0.38 -1.35 -1.03 | 0.00 0.02 0.06 | 0.02 0.02 | 2.69 2.69", "O1 | 1.35 1.22 1.24 | -0.04 -0.17 -0.10 | 0.00 0.00 | -1.49 -1.52", "O2 | -1.41 0.41 2.10 | 0.06 0.02 0.03 | 0.15 0.14 | -1.39 -1.42", "O3 | -0.91 2.83 -0.03 | -0.02 -0.03 0.05 | 0.71 0.01 | -0.94 -1.51", "O4 | -0.55 -2.80 -1.83 | 0.01 0.02 0.02 | 0.00 0.00 | -1.47 -1.48", "O5 | 1.54 -2.07 0.30 | 0.02 0.00 0.03 | 0.01 0.01 | -1.46 -1.47", "O6 | 1.51 -0.66 -2.39 | -0.02 0.02 0.04 | 0.01 0.00 | -1.47 -1.48", "O7 | -0.90 0.15 -0.36 | -0.13 -0.14 0.06 | 0.79 0.76 | -0.80 -0.80", "Si1 | -2.01 3.06 -1.28 | 0.07 0.01 0.11 | 0.02 0.00 | 3.33 3.34", "O8 | -2.83 1.78 -1.75 | 0.02 0.02 0.04 | 0.00 0.01 | -1.66 -1.67", "O9 | -2.89 4.10 -0.45 | -0.05 0.12 -0.17 | 0.14 0.00 | -1.56 -1.67", "O10 | -1.08 3.55 -2.47 | -0.02 -0.01 0.00 | 0.04 0.00 | -1.64 -1.68", "Si2 | -2.88 5.24 0.74 | -0.01 -0.03 -0.09 | 0.01 0.00 | 3.35 3.34"]}, "curves_in_HSE06": {"columns": "x | Q in u½Å | the cell's energy in eV above its own minimum, of Ga_Si–Zr_Si(+1) | of Ga_Si–Zr_Si(0). Brackets mark a point that the curve leaves out, as one charge's electrons are changing their state there or before it, and a dash one that wasn't obtained.", "points": ["-1.81 | -4.76 | 2.603 | –", "-1.34 | -3.52 | 1.405 | –", "-0.89 | -2.34 | 0.607 | (2.462)", "-0.46 | -1.21 | 0.159 | 1.653", "0.00 | 0.00 | 0.000 | 0.916", "0.25 | 0.66 | 0.042 | 0.556", "0.50 | 1.31 | 0.153 | 0.262", "0.75 | 1.97 | (0.279) | 0.068", "1.00 | 2.62 | (0.385) | 0.000", "1.36 | 3.57 | (0.595) | 0.156", "1.70 | 4.47 | – | 0.615", "2.05 | 5.37 | – | 1.413", "2.40 | 6.29 | – | 2.612"]}, "host_crystal": {"primitive_cell_Å": ["4.9192 0.0000 0.0000", "-2.4596 4.2602 0.0000", "0.0000 0.0000 5.4160"], "supercell_matrix": [[-2, 1, 0], [-2, -3, 0], [2, 1, 2]], "nearest_image_Å": 13, "means_over_directions_in_r²SCAN": {"optical_permittivity": 2.4, "static_permittivity": 4.5, "mean_longitudinal_optical_phonon_meV": 124}, "masses_of_one_band_and_valley_in_HSE06": {"electron": {"density_of_states": 0.49, "harmonic_mean": 0.49}, "hole": {"density_of_states": 4.2, "harmonic_mean": 3.0}}}, "notes_on_the_results": {"notes_with_values_in_HSE06_unless_they_name_another_method": ["This Ga_Si–Zr_Si(+1) lies 0.15 eV above the lowest that was found at that charge, and so is metastable. The level between the two charges' lowest states is at 0.30 eV from the valence band's edge.", "The search for starts, in HSE06 or r²SCAN, met a state well under its own lowest Ga_Si–Zr_Si(+1), at this charge or another, in which the host had rearranged further or another defect had formed. That state wasn't taken as a start.", "In r²SCAN the level lies outside the gap, so one of the two charges would give up its carrier to a band.", "In r²SCAN part of the carrier's orbital lies far from the defect's middle, so its values may depend on the cell's size.", "A level that involves a strongly relaxed state can depend on the cell. "]}, "run_times": ["HSE06 relaxation and search for lower electronic states in our DFT code, 4 runs (144 atoms): 27 to 40 s each on one H100.", "HSE06 in our DFT code: both charges' relaxations, the points of both curves, and the searches for lower electronic states (144 atoms): 207 s on one H100.", "HSE06 relaxation of the perfect supercell, and band edges in the primitive cell, in our DFT code (144 atoms): 15 s on one H200.", "HSE06 electron–phonon couplings with the band edges in our DFT code (144 atoms): 93 s on one H100.", "DD-r²SCAN in our DFT code: both charges' relaxations, the points of both curves, and the searches for lower electronic states (144 atoms): 308 s on one H100.", "DD-r²SCAN relaxation of the perfect supercell, and band edges in the primitive cell, in our DFT code (144 atoms): 14 s on one H200.", "HISS in our DFT code: both charges' relaxations, the points of both curves, and the searches for lower electronic states (144 atoms): 305 s on one H100.", "HISS relaxation of the perfect supercell, and band edges in the primitive cell, in our DFT code (144 atoms): 24 s on one H200.", "r²SCAN in our DFT code: both charges' relaxations, the points of both curves, and the searches for lower electronic states (144 atoms): 794 s on 32 vCPUs (AMD EPYC 9755).", "r²SCAN relaxation of the perfect supercell, and band edges in the primitive cell, in our DFT code (144 atoms): 10 s on 32 vCPUs (AMD EPYC)."]}